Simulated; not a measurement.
{"formula": "MnRh4Zn2Sn", "space_group": "P4/mmm", "property": "orbital make-up of the electronic states", "method": {"name": "r²SCAN, with Löwdin's projections of the states", "program": "our DFT code", "known_error": "In our tests on 61 crystals, our DFT code and VASP agreed within 0.05 eV on a centre and 1 point on a share nine times in ten, but another choice of orbitals often changes a share by 10 to 60% of itself, and typically moves a centre by 0.1 eV, or by 0.3 for an early metal's d and 0.7 for a metal's p."}, "notes": ["Our DFT code projects the states on free atoms' orbitals, made orthogonal by Löwdin's method, and our own script averages over energy, so counts and shares are approximate.", "A shell's centre is the mean energy of the middle 80% of its filled states, over all its element's atoms, and its marks are the means around their 10% and 90% points. Its count includes its share of the bonds, so a formally empty shell has one too.", "In our tests against measurement (in arXiv:1505.05245 and arXiv:2007.11150), r²SCAN put the d states of Zn and Cd 1.6 to 3.2 eV too high.", "Energies are from the Fermi level, and states are counted down to −12 eV, or −17 for Zn 3d, Sn 5s and Sn 5p. A shell may have gaps between its marks, so its centre is a mean and needn't be a level. Weight in a distant band can pull a mark far out, and the centre too.", "Densities of states are of both spins, and are converged to about 5%, except beside narrow peaks and in dips. Those at the Fermi level are averaged over about 0.1 eV, so beside a steep edge they take in its tail.", "The rest of the states lies in shells that aren't named, such as most elements' outer s, or in no orbital, as between the atoms. Most metals' empty p shells aren't projected on, so their neighbours' counts and shares take in part of that weight.", "These states are calculated without spin–orbit coupling, which would split Sn 5p.", "The remaining notes are on the crystal's structure and ground state.", "r²SCAN can give a metal moments that are too large, or that the real one lacks, and can choose the wrong order."], "structure": {"cell": {"a": 4.322, "c": 6.109}, "sites": [["Mn", "1a", 0, 0, 0], ["Rh", "4i", 0, 0.5, 0.2462], ["Zn", "1b", 0, 0, 0.5], ["Zn", "1c", 0.5, 0.5, 0], ["Sn", "1d", 0.5, 0.5, 0.5]], "relaxed_in": "r²SCAN", "starting_structure": "a calculated one from the Open Quantum Materials Database"}, "values": {"filled_shells": {"Mn 3d": {"electrons_per_atom": 5.5, "centre_eV": -2.78, "lower_mark_eV": -4.3, "upper_mark_eV": -0.9}, "Rh 4d": {"electrons_per_atom": 8.6, "centre_eV": -2.41, "lower_mark_eV": -4.8, "upper_mark_eV": -0.9}, "Zn 3d": {"electrons_per_atom": 10.0, "centre_eV": -7.07, "lower_mark_eV": -7.3, "upper_mark_eV": -6.3}, "Sn 5s": {"electrons_per_atom": 1.3, "centre_eV": -8.65, "lower_mark_eV": -10.1, "upper_mark_eV": -3.9}, "Sn 5p": {"electrons_per_atom": 2.8, "centre_eV": -4.42, "lower_mark_eV": -7.1, "upper_mark_eV": -1.5}}, "states_at_the_fermi_level_per_eV_per_atom": 0.44, "mean_states_per_eV_per_atom_in_ranges_from_the_fermi_level": {"−1.5 to 0 eV": 0.98, "−0.3 to 0 eV": 0.54, "0 to 0.3 eV": 0.29, "0 to 1.5 eV": 0.36}, "shares_at_the_fermi_level_percent": {"Rh 4d": 75, "Mn 3d": 10, "Sn 5p": 4, "Sn 5s": 1, "Zn 3d": 1, "the rest": 10}, "states_at_the_fermi_level_per_eV_per_atom_of_its_element": {"Mn 3d": 0.35, "Rh 4d": 0.66, "Zn 3d": 0.01, "Sn 5s": 0.033, "Sn 5p": 0.14}}, "ground_state": {"method": "r²SCAN", "program": "our DFT code", "energy_above_hull_meV_per_atom": 9, "magnetic_order": "antiferromagnetic"}, "notes_on_the_results": {"notes": ["Within 1.5 eV of the Fermi level the density of states, per eV and atom and averaged over about 0.1 eV, is highest (1.79) at the lower end of that range. Within 1.5 eV of the Fermi level it is lowest (0.17) at +0.40 eV."]}, "run_times": {"this_property": ["Our DFT code, r²SCAN single point with density of states (16 atoms, 192 k-points, 1,320-point k-mesh for the density of states, spin-polarised): 68 s on 16 vCPUs (AMD EPYC)."]}}